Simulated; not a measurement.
{"formula": "Y2Mn3RuSi4", "space_group": "P-4m2", "property": "relaxed structure and formation energy", "method": {"name": "r²SCAN", "program": "dft", "known_error": "On magnetic metals in our tests, it missed measured formation enthalpies by 0.08 eV per atom and volumes by 2% on average. Its competing phases and elements may have used any of our builds. Put on one zero, their energies agreed within 0.13 meV per atom in nine of ten, but about one magnetic run in fifty ended in another state."}, "notes": ["A learned potential took the relaxation's first steps, and DFT finished it. No distortion of lower symmetry was looked for, except any that an order of spins or orbitals brings, so the crystal may be unstable against one.", "The hull is built from a list of measured and predicted phases of these elements, in the same method. Most of those were relaxed by a learned potential and then loosely by DFT, which in a few left the potential's cell as it was.", "In our tests the cohesive energies of 22 transition metals missed by 0.4 eV per atom on average, and a compound carries its elements' errors in proportion.", "The states at the Fermi level are averaged over about 0.1 eV.", "A label such as Mn1 counts that element's sites, in the structure's order.", "Our list of phases has no other structure of this formula, so none was compared.", "r²SCAN can give a metal moments that are too large, or that the real one lacks, and can choose the wrong order."], "structure": {"cell": {"a": 3.996, "c": 10.369}, "sites": [["Y", "2g", 0, 0.5, 0.2535], ["Mn", "1a", 0, 0, 0], ["Mn", "1b", 0.5, 0.5, 0], ["Mn", "1c", 0.5, 0.5, 0.5], ["Ru", "1d", 0, 0, 0.5], ["Si", "2g", 0, 0.5, 0.6285], ["Si", "2g", 0, 0.5, 0.8618]], "relaxed_in": "r²SCAN", "before_relaxation": {"source": "a guess, made by putting other elements into another crystal's structure, and relaxing or resizing it with learned potentials", "space_group": "P-4m2", "cell": {"a": 3.95, "c": 10.447}, "sites": [["Y", "2g", 0, 0.5, 0.2481], ["Mn", "1a", 0, 0, 0], ["Mn", "1b", 0.5, 0.5, 0], ["Mn", "1c", 0.5, 0.5, 0.5], ["Ru", "1d", 0, 0, 0.5], ["Si", "2g", 0, 0.5, 0.6324], ["Si", "2g", 0, 0.5, 0.8676]]}}, "values": {"formation_energy_eV_per_atom": -0.74, "energy_above_hull_meV_per_atom": 0, "cohesive_energy_eV_per_atom": 5.03, "band_gap_eV": 0.0, "states_at_fermi_level_per_eV_per_atom": 0.32, "unenhanced_sommerfeld_coefficient_mJ_per_K2_per_mol_of_atoms": 0.76, "density_g_per_cm3": 5.58, "volume_Å3_per_atom": 16.56, "magnetic_order": "ferrimagnetic", "kind_of_order_is_decided_in_this_method": true, "net_moment_μB_per_formula_unit": 3.09, "dimensions_of_bonding": 3, "is_polar": false, "nearest_neighbours_Å": {"Mn–Si": 2.4, "Ru–Si": 2.4, "Si–Si": 2.42, "Y–Si": 3.07}, "neighbours": {"Y": "8 Si (4 at 3.07 and 4 at 3.08 Å), 6 Mn (2 at 3.24 and 4 at 3.30 Å) and 2 Ru at 3.24 Å", "Mn1 and Mn2": "4 Si at 2.46 Å, 4 Mn at 2.83 Å and 4 Y at 3.30 Å", "Mn3": "4 Si at 2.40 Å, 4 Ru at 2.83 Å and 4 Y at 3.24 Å", "Ru": "4 Si at 2.40 Å, 4 Mn at 2.83 Å and 4 Y at 3.24 Å", "Si1": "2 Mn at 2.40 Å, 2 Ru at 2.40 Å, 1 Si at 2.42 Å and 4 Y at 3.08 Å", "Si2": "1 Si at 2.42 Å, 4 Mn at 2.46 Å and 4 Y at 3.07 Å"}, "shortest_distances_of_other_pairs_Å": {"Y–Y": 4.0, "Ru–Ru": 4.0}, "lowest_mixture_of_other_formulas": [{"formula": "YMn2Si2", "space_group": "I4/mmm", "share_of_atoms": 0.5, "formation_energy_eV_per_atom": -0.631, "structure_is_from": "the Materials Project"}, {"formula": "YMnRuSi2", "space_group": "I-4m2", "share_of_atoms": 0.5, "formation_energy_eV_per_atom": -0.839, "structure_is_from": "OQMD"}], "energy_above_that_mixture_meV_per_atom": -6}, "notes_on_the_results": {"notes": ["The formation energy is relative to hcp Y (ferromagnetic in r²SCAN, unlike the real metal; the moments lower that metal by about 40 meV per Y atom), antiferromagnetic δ-Mn (lower in r²SCAN than its usual form), hcp Ru and diamond Si.", "The relaxed crystal is itself among the listed phases, one built by analogy with a form of Nd₂Mn₃FeSi₄."]}, "run_times": {"relaxation_and_ground_state": ["The learned potential PET-OMat, first guess at the structure, which DFT may not use (10 atoms): 10 s on 4 vCPUs (AMD EPYC).", "r²SCAN single point, 19 runs (10 atoms): from 9 s (196 k-points, light settings) to 21 s (256 k-points, spin-polarised, light settings) on 4 vCPUs (AMD EPYC), summing to 4.8 min.", "r²SCAN single point, 16 runs (spin-polarised): from 13 s (20 atoms, 100 k-points, light settings) to 31 s (20 atoms, 128 k-points, light settings) on 16 vCPUs, summing to 5.1 min.", "r²SCAN relaxation, 6 runs (spin-polarised): from 17 s (10 atoms, 256 k-points, 5 steps) to 37 s (20 atoms, 128 k-points, 6 steps) on 16 vCPUs, summing to 2.6 min.", "r²SCAN single point with band energies (10 atoms, 588 k-points, bands at 149 k-points, spin-polarised): 19 s on 16 vCPUs (AMD EPYC).", "Together these used 2.5 vCPU-hours."]}}